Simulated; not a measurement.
{"formula": "SrCuSeF", "space_group": "P4/nmm", "property": "point defect", "of": {"defect": "Br on Se's site"}, "method": {"name": "r²SCAN supercell at one k-point, searched from several starting structures in PBEsol, corrected for its size, and set against HSE06's band edges", "program": "VASP 6.6.1, with our DFT code for the band edges and the permittivity, and pydefect 0.10.1 for the correction", "known_error": "Twenty donors' levels were 0.15 eV from measured ones on average, but the seven deeper than 0.1 eV were 0.4 off and the worst 1.4; formation energies were 0.5 eV off for Schottky and Frenkel pairs, nearly all in halides, and a like calculation of neutral oxygen vacancies was 0.8 eV off."}, "notes": ["Charges from +1 to −1 were calculated, in a supercell of 64 atoms whose images lie 11.5 Å apart. There, at one mean-value k-point, away from Γ, VASP relaxed nine defect structures with PBEsol, and then, with r²SCAN, the best at each charge that the defect held. A relaxation stops, often at its first step in the second functional, once it is predicted to gain under 4 meV more in the first or 8 meV in the second, and that gain is counted. One that runs out of steps may have up to 50 meV left. The size correction (after Kumagai and Oba) uses a static permittivity of 11.5 to 12.7 by axis.", "Br₂ and F₂ are taken as no richer than at 1000 K and 1 bar, and all else is at 0 K.", "The remaining notes are on the crystal's structure and ground state.", "r²SCAN puts Cu's and Ag's filled d levels too high, so such a compound's gap is typically 0.6 to 1.1 eV too narrow, and can close."], "caution": "Some of these results are doubtful; see the notes after them.", "values": {"host_band_gap_eV": 2.49, "stable_charges": [1, -1], "transition_levels": [{"charges": "+1/-1", "above_valence_band_eV": 2.04, "below_conduction_band_eV": 0.45}], "formation_energy_with_fermi_level_at_valence_band_top_eV": {"+1": 0.46, "0": 2.85, "-1": 4.53}, "formation_energy_with_fermi_level_in_mid_gap_eV": 1.7, "growth_for_these_energies": {"favours_the_defect": "most", "chemical_potentials_from_elements_at_0_K_eV": {"Br": -1.62, "Se": -0.48}, "in_equilibrium_with": ["elemental Cu", "solid SrBrF from the Materials Project"]}, "capture_of_a_carrier": {"charge_before": -1, "captures": "hole", "zero_phonon_line_eV": 1.68, "relaxation_energy_eV": 0.55, "mean_phonon_energy_meV": 19, "huang_rhys_factor": 29.2, "classical_barrier_to_nonradiative_capture_eV": 0.57, "emission_peak_if_radiative_eV": 1.12, "emission_width_at_300_K_eV": 0.41}}, "structure": {"origin_choice": 2, "cell": {"a": 4.05, "c": 8.846}, "sites": [["Sr", "2c", 0.25, 0.25, 0.3392], ["Cu", "2a", 0.75, 0.25, 0], ["Se", "2c", 0.25, 0.25, 0.8318], ["F", "2b", 0.75, 0.25, 0.5]], "relaxed_in": "r²SCAN", "starting_structure": "a calculated one from the Materials Project"}, "ground_state": {"method": "r²SCAN", "program": "our DFT code", "energy_above_hull_meV_per_atom": 0, "magnetic_order": "none"}, "notes_on_the_results": {"notes": ["Aligned by the mean electrostatic potential, HSE06's valence-band top lies 0.64 eV below r²SCAN's, and its conduction-band bottom 0.09 eV above r²SCAN's, whose gap is 1.76 eV with the supercell's settings. Unless it is said below, a deep level stays put while those edges move, so its depth changes by that edge's shift.", "The level (+1/−1) takes more than one electron at once (negative U), and there the charge 0 lies 0.36 eV higher.", "At a charge of +1, it has 4 Cu at 3.03 to 3.08 Å, 4 Sr at 3.25 Å and 4 F at 3.49 Å, where Se had 4 Cu at 2.51 Å, 4 Sr at 3.24 Å and 4 F at 3.57 Å. At a charge of −1, it has 5 Sr at 2.97 to 3.38 Å, 4 F at 2.99 Å and 4 Cu at 3.06 to 3.30 Å, where Se had 4 Cu at 2.51 Å and 4 Sr at 3.24 Å, and lies 0.9 Å off the site, and 2 Cu atoms have moved 0.9 to 1.0 Å off their sites.", "At a charge of −1 the defect can capture a hole from the valence-band top, which frees 1.68 eV. The atoms then move, by 3.7 amu^½ Å in mass-weighted distance, and give 0.55 eV to phonons, so the emission peaks at 1.12 eV. Of that relaxation, 0.18 eV is the correction for the cell's size, mostly for the ions' polarisation beyond it. The motion and its forces are only those within the cell. By the forces that set off that motion, the phonons' mean energy is 19 meV, and so the Huang–Rhys factor is 29. That makes the band 0.24 eV wide at half its height in the cold, and 0.41 eV at 300 K. The two states' parabolas cross 0.57 eV up, which is the classical barrier to capture without light. Any error in HSE06's gap passes into these energies. This capture is at the level (0/−1), 1.68 eV above the valence-band top and 0.81 eV below the conduction-band bottom. That isn't among the levels above, since the state at a charge of 0 misses being stable by 0.36 eV where it comes nearest. In that state, with one unpaired electron and 79% of the atoms' spin on four Cu, one Br and three Se, it has 4 Cu at 2.76 to 3.19 Å, 5 Sr at 3.06 to 3.74 Å and 4 F at 3.13 to 3.17 Å, where Se had 4 Cu at 2.51 Å and 4 Sr at 3.24 Å, and lies 0.6 Å off the site, and 2 Cu atoms have moved 0.8 to 0.9 Å off their sites. Stiff modes rule the phonons' mean energy, so the Huang–Rhys factor is a lower bound. In our tests in GaN, this method's emission peaks were 0.15 to 0.9 eV too low.", "Only the nearest neighbours are listed, so longer bonds may be left out. HSE06 often makes so wide a gap too narrow, by a few tenths of an eV or, in the widest, by over 2 eV, so levels may lie further from one edge or both than is given, and one just inside the true gap may be missed. The edges' error also passes into the formation energies of charged states, and of those with a shallow or localised carrier."]}, "run_times": {"this_property": ["Our DFT code, r²SCAN single point (8 atoms, 64 k-points): 6 s on 4 vCPUs (AMD EPYC).", "Our DFT code, HSE06 single point (8 atoms, 64 k-points): 15 s on 16 vCPUs (AMD EPYC).", "Our DFT code, r²SCAN single point with band energies (8 atoms, 128 k-points, bands at 4 k-points): 8 s on 4 vCPUs (AMD EPYC).", "Our DFT code, r²SCAN DFPT Γ-point phonons, permittivity and Born charges with their ground state (8 atoms, 100 k-points, further k-points of its own for the field's response): 36 s on 16 vCPUs (AMD EPYC).", "pydefect, finite-size charge corrections, 9 runs: 2 to 4 s each on 4 vCPUs (Intel Xeon), summing to 26 s.", "Its runs, timed or not, include those on the perfect crystal, and any on an element, but not those behind its hull of competing phases."]}}